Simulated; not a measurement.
{"series": "Permittivity and gap: rutile TiO₂ with 1 Gd for Ti in 8 formula units, made neutral, in the lowest arrangement found, stress-free", "what_changes": "what makes it neutral", "about": "These values are gathered from the members' own records, and the series may have further members that aren't given here. A pair of members is compared in the methods that have both. The methods disagree on it if two put it in opposite orders, each by more than any stated margin, and it's otherwise too close to tell if one is within that margin. Signs are counted likewise. A percentage is null where the mean size is within the margin. Agreement between methods doesn't show that they're right.", "quantities": [{"quantity": "1000 over the mean static permittivity", "methods_and_checks": ["DFT in VASP at 0 K, in small ordered cells, from structures that the learned potential PET-MAD proposed. Each functional has its own relaxations. A ferroelectric cell's permittivity is that of one frozen domain. So a dopant or strain that makes it more polar can lower it here, and yet raise it at room temperature, by bringing the Curie point nearer. No such permittivity has a check against measurements. Of the checks against measurements that bear on such cells, r²SCAN+rVV10 passed 1 and missed 3, as the members' records say. It missed the check of changes with doping and alloying. A doped cell is one arrangement in one shape of cell, either of which can decide the sign of a change. Undoped rutile TiO₂ is much too soft here. Its permittivity in r²SCAN+rVV10 is about 270 along a and 440 along c, against a measured 90 and 167 at room temperature, and 115 and 251 at 4 K (Samara and Peercy). So it probably turns polar too readily with strain or dopants. In PBEsol even the stress-free crystal distorts, by its vibration at (½, ½, ¼), which the real one doesn't."], "members": [{"member": "1 F for O", "note": "By formal charges, its ions' shifts give a polarisation in µC/cm² of 4.1 in r²SCAN+rVV10, 5.8 in PBEsol and 7.6 in the LDA. The rutile cell ends in another form in the LDA than in r²SCAN+rVV10 and PBEsol, so their values are for different structures, in which some distances differ by about 1.8 Å or more, even at one volume. Its own record lists a doubt.", "r²SCAN+rVV10": 15.9, "PBEsol": 23.7, "LDA": 14.1}, {"member": "1 Ta for Ti", "note": "As the cell repeats, its added Gd and Ta atoms form endless rows of sites under 4.7 Å apart. By formal charges, its ions' shifts give a polarisation in µC/cm² of 5 in r²SCAN+rVV10, 7.8 in PBEsol and 5 in the LDA. In PBEsol a direction is too flat to resolve, so the value may be as low as 0. Its own record lists a doubt.", "r²SCAN+rVV10": 9.9, "PBEsol": 8.3, "LDA": 10.4}, {"member": "1 interstitial H", "note": "By formal charges, its ions' shifts give a polarisation in µC/cm² of 18.4 in r²SCAN+rVV10, 19.3 in PBEsol and 17.2 in the LDA. Its own record lists a doubt.", "r²SCAN+rVV10": 16.6, "PBEsol": 16.4, "LDA": 16.9}], "agreement": {"margin": 0.4, "all methods": {"on_each_member's_sign": {"agree": 3, "disagree": 0}, "on_each_pair's_order": {"agree": 2, "disagree": 1}}, "PBEsol against r²SCAN+rVV10": {"on_each_member's_sign": {"agree": 3, "disagree": 0}, "on_each_pair's_order": {"agree": 2, "disagree": 1}, "mean_difference": 2.0, "mean_absolute_difference_as_percent_of_the_mean_size": 22.6, "mean_absolute_difference_in_changes_between_members_as_percent_of_their_mean_size": 140.3}, "LDA against r²SCAN+rVV10": {"on_each_member's_sign": {"agree": 3, "disagree": 0}, "on_each_pair's_order": {"agree": 3, "disagree": 0}, "mean_difference": -0.333, "mean_absolute_difference_as_percent_of_the_mean_size": 6.1, "mean_absolute_difference_in_changes_between_members_as_percent_of_their_mean_size": 34.3}}}, {"quantity": "the permittivity between fields of ±1 MV/cm along the most polarisable axis", "methods_and_checks": ["DFT in VASP at 0 K, in small ordered cells, from structures that the learned potential PET-MAD proposed. Each functional has its own relaxations. Of the checks against measurements that bear on such cells, r²SCAN+rVV10 passed none and missed 1, as the members' records say. A doped cell is one arrangement in one shape of cell, either of which can decide the sign of a change."], "members": [{"member": "1 F for O", "note": "The rutile cell ends in another form in the LDA than in r²SCAN+rVV10 and PBEsol, so their values are for different structures, in which some distances differ by about 1.8 Å or more, even at one volume. Its own record lists a doubt.", "r²SCAN+rVV10": 65.4, "PBEsol": 51.7, "LDA": 73.5}, {"member": "1 Ta for Ti", "note": "As the cell repeats, its added Gd and Ta atoms form endless rows of sites under 4.7 Å apart. Its own record lists a doubt.", "r²SCAN+rVV10": 122.0, "PBEsol": 102.0, "LDA": 125.0}, {"member": "1 interstitial H", "note": "Its own record lists a doubt.", "r²SCAN+rVV10": 66.6, "PBEsol": 69.9, "LDA": 69.3}], "agreement": {"margin": 3.1, "all methods": {"on_each_member's_sign": {"agree": 3, "disagree": 0}, "on_each_pair's_order": {"agree": 2, "disagree": 1}}, "PBEsol against r²SCAN+rVV10": {"on_each_member's_sign": {"agree": 3, "disagree": 0}, "on_each_pair's_order": {"agree": 2, "disagree": 0, "too_close_to_tell": 1}, "mean_difference": -10.1, "mean_absolute_difference_as_percent_of_the_mean_size": 14.6, "mean_absolute_difference_in_changes_between_members_as_percent_of_their_mean_size": 41.2}, "LDA against r²SCAN+rVV10": {"on_each_member's_sign": {"agree": 3, "disagree": 0}, "on_each_pair's_order": {"agree": 2, "disagree": 0, "too_close_to_tell": 1}, "mean_difference": 4.6, "mean_absolute_difference_as_percent_of_the_mean_size": 5.4, "mean_absolute_difference_in_changes_between_members_as_percent_of_their_mean_size": 9.5}}}, {"quantity": "the gap, in eV", "methods_and_checks": ["DFT in VASP at 0 K, in small ordered cells, from structures that the learned potential PET-MAD proposed. Each functional has its own relaxations, but for the hybrids and any G₀W₀, which are on the r²SCAN+rVV10 structures. Of the checks against measurements that bear on such cells, HSE06 passed 1 and missed none, as the members' records say. A doped cell is one arrangement in one shape of cell, either of which can decide the sign of a change."], "members": [{"member": "1 F for O", "note": "The rutile cell ends in another form in the LDA than in r²SCAN+rVV10 and PBEsol, so their values are for different structures, in which some distances differ by about 1.8 Å or more, even at one volume. Its own record lists a doubt.", "r²SCAN+rVV10": 2.6, "PBEsol": 2.54, "LDA": 2.08, "HSE06": 3.81, "dielectric-dependent hybrid": 3.69}, {"member": "1 Ta for Ti", "note": "As the cell repeats, its added Gd and Ta atoms form endless rows of sites under 4.7 Å apart. Its own record lists a doubt.", "r²SCAN+rVV10": 2.46, "PBEsol": 2.14, "LDA": 2.04, "HSE06": 3.65, "dielectric-dependent hybrid": 3.48}, {"member": "1 interstitial H", "note": "Its own record lists a doubt.", "r²SCAN+rVV10": 2.65, "PBEsol": 2.32, "LDA": 2.23, "HSE06": 3.84, "dielectric-dependent hybrid": 3.69}], "agreement": {"margin": 0.02, "all methods": {"on_each_member's_sign": {"agree": 3, "disagree": 0}, "on_each_pair's_order": {"agree": 2, "disagree": 1}}, "PBEsol against r²SCAN+rVV10": {"on_each_member's_sign": {"agree": 3, "disagree": 0}, "on_each_pair's_order": {"agree": 2, "disagree": 1}, "mean_difference": -0.237, "mean_absolute_difference_as_percent_of_the_mean_size": 9.2, "mean_absolute_difference_in_changes_between_members_as_percent_of_their_mean_size": 142.1}, "LDA against r²SCAN+rVV10": {"on_each_member's_sign": {"agree": 3, "disagree": 0}, "on_each_pair's_order": {"agree": 3, "disagree": 0}, "mean_difference": -0.453, "mean_absolute_difference_as_percent_of_the_mean_size": 17.6, "mean_absolute_difference_in_changes_between_members_as_percent_of_their_mean_size": 52.6}, "HSE06 against r²SCAN+rVV10": {"on_each_member's_sign": {"agree": 3, "disagree": 0}, "on_each_pair's_order": {"agree": 3, "disagree": 0}, "mean_difference": 1.2, "mean_absolute_difference_as_percent_of_the_mean_size": 46.6, "mean_absolute_difference_in_changes_between_members_as_percent_of_their_mean_size": 10.5}, "dielectric-dependent hybrid against r²SCAN+rVV10": {"on_each_member's_sign": {"agree": 3, "disagree": 0}, "on_each_pair's_order": {"agree": 2, "disagree": 0, "too_close_to_tell": 1}, "mean_difference": 1.05, "mean_absolute_difference_as_percent_of_the_mean_size": 40.9, "mean_absolute_difference_in_changes_between_members_as_percent_of_their_mean_size": 36.8}}}]}